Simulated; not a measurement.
{"step": "Ti(CH3CH(CH3)O)3(NH)* → Ti(CH3CH(CH3)O)3N* + H*", "face": "TiN(100)", "about": "Part of a network of reactions for the thermal atomic layer deposition of TiN on itself. The slab was cut from the crystal at rev-vdW-DF2's lattice (a = 4.230 Å), and is 6.4 Å thick, with its lowest 50% of atoms held and N and Ti outermost. In rev-vdW-DF2 it had the lowest surface energy of 6 endings with the film's own formula, of 6 low-index faces that aren't polar, each in its smallest cell. In rev-vdW-DF2's tests of this slab with Cl, CO and an adatom, a finer k-mesh than the energies' moved an energy of adsorption by up to 0.03 eV (1.4%), a wider cell (where the site was the same) by 0.010 eV (0.5%), and more held layers by 0.12 eV (6.2%), where the percentages are of those energies' mean size. Its low work function can bring the program's warning of density in the vacuum, but 7.5 Å more vacuum moved the energies of NH₃, NH₂ and Br by under 0.001 eV (0.1% of their binding). Vibrations are taken on a rigid slab, so by the reduced mass the stretch of a bond to one of its N, other than H's, can be a quarter or more too low.", "method": "Plane-wave PAW DFT in our DFT code. rev-vdW-DF2 made the structures and vibrations, from starts that learned potentials proposed, and r²SCAN+rVV10, optB88-vdW and RPBE are single points on those structures. optB88-vdW is close kin to rev-vdW-DF2, so their agreement shows little, and RPBE has no dispersion, so it binds large fragments too weakly. A star marks what is adsorbed. Each fragment is alone in its cell on a clean face, where a film that grows is crowded and rough. Energies are electronic, with no zero-point energy unless they say so. The slab is Ti60N60, with its lowest 60 atoms held, in a cell of 1.34 nm² by 25 Å, with a dipole correction. Its k-mesh is 2×2 shifted for structures and 2×2 shifted for energies, which are extrapolated from a Gaussian smearing of 0.2 eV. Each energy had a search for lower electronic states. rev-vdW-DF2's also tested for a magnet, and the other methods have spin only where it found one. Wavenumbers are with the slab held still, so by the reduced mass the stretch of a bond to one of its atoms is too low, by up to about half where that atom is much the lighter. Reactants and products are each at their lowest found, and apart, from runs that aren't among those timed here. Atoms count as bonded within 1.22 times the sum of their covalent radii plus 0.1 Å, and hollows of different stacking aren't told apart.", "search": "The learned potential PET-MAD began 18 scans and 40 guesses with the bonds half made, and refined the lowest, which it also tried at 24 other places. Another learned potential climbed from 32 copies of the lowest tops. DFT tried 3 of the lowest paths, and a lower one may exist. Moves between sites and conformers are taken to be faster than the step. One calculator jumped between all these structures, which is the likely cause of any warning on its trajectory's energy.", "known_errors": ["Against 15 barriers of small molecules on Ru, Rh, Ir and NiAl, derived from measurements (three are those of functionals that match molecular beams, one of them RPBE), the mean absolute error was 0.41 eV (46% of the mean size) in rev-vdW-DF2, 0.50 (55%) in r²SCAN+rVV10, 0.35 (39%) in optB88-vdW and 0.16 (18%) in RPBE. On average rev-vdW-DF2 put the 7 from the gas 0.56 eV (77%) too low, the 5 splittings on the surface 0.29 eV (31%) too low and the 3 recombinations 0.28 eV (22%) too high. In rev-vdW-DF2, 29 differences between them of over 0.2 eV (0.87 on average) were 58% off, and 86% had the right sign. So rev-vdW-DF2 missed our pass mark (0.2 eV and 25%, with differences under 50% off and 85% right in sign). RPBE met it. Trends between faces are barely tested. No measured case had a halogen, a precursor or a large ligand, or was on Mo or a silicide.", "In all 26 whole reactions that were checked against tabulated enthalpies (of metal halides, carbonyls and RuO₄), all four methods put the way from the gaseous precursor to the film too far uphill, by a mean 1.6 to 1.9 eV a molecule (47% to 57% of the mean size). Their spread doesn't show this error, and how it's shared among the steps is unknown.", "A random 162 steps were searched again on PET-MAD alone, about three times as hard and from another seed. In rev-vdW-DF2 its top was over 0.1 eV lower (about 14% of a typical barrier) in 24, and that much higher in 11. Only 10 of the lower ones were converged saddles that lead to the products, and those were at most 0.5 eV lower.", "As a test of the program alone, VASP made r²SCAN+rVV10 single points on the same structures for 1099 steps of smaller fragments without spin. Its barriers differed from our DFT code's by a mean 0.004 eV (0.6% of their mean size), and by at most 0.03."], "outcome": "The top is a saddle that was converged on DFT's forces, with a negative curvature along its mode. DFT relaxations from its two sides gave the structures before and after it. Those could stop at 0.05 eV/Å, so either may be a shelf and no true minimum.", "top_above_the_reactants_eV": {"rev-vdW-DF2": 1.46, "r²SCAN+rVV10": 1.5, "optB88-vdW": 1.55, "RPBE": 1.45, "range": "0.10 eV, 7% of their mean size (0.09 eV without RPBE)"}, "reaction_energy_eV": {"rev-vdW-DF2": 0.98, "r²SCAN+rVV10": 0.84, "optB88-vdW": 0.9, "RPBE": 0.81, "range": "0.17 eV, 19% of their mean size (0.14 eV without RPBE)", "signs": "agree"}, "rates": {"about": "By transition-state theory, at kT/h over the highest in free energy of the top and the two sides, with no tunnelling, diffusion or count of equivalent paths. Where two fragments meet, a constant is per site, and is to be multiplied by both coverages. The adsorbate's atoms vibrate harmonically on a rigid slab, with imaginary modes and those under 50 cm⁻¹ raised to that, which understates the entropy of what is loosely bound.", "°C": [200, 300, 400], "forward": {"rev-vdW-DF2_zero_point_change_to_the_top_eV": -0.1, "rev-vdW-DF2_prefactor_over_the_top_at_300_°C_per_s": "5.5e+12", "log10_rate_constant_per_s": {"rev-vdW-DF2": [-1.7, 0.8, 2.6], "r²SCAN+rVV10": [-2.2, 0.4, 2.3], "optB88-vdW": [-2.7, 0.0, 1.9], "RPBE": [-1.7, 0.8, 2.6], "range": [1.0, 0.8, 0.7], "range_without_RPBE": [1.0, 0.8, 0.7]}}, "backward": {"rev-vdW-DF2_zero_point_change_to_the_top_eV": 0.01, "rev-vdW-DF2_prefactor_over_the_top_at_300_°C_per_s": "4.4e+12", "log10_rate_constant_per_s": {"rev-vdW-DF2": [7.5, 8.4, 9.0], "r²SCAN+rVV10": [5.5, 6.8, 7.6], "optB88-vdW": [5.6, 6.9, 7.7], "RPBE": [5.7, 6.9, 7.8], "range": [2.0, 1.6, 1.4], "range_without_RPBE": [2.0, 1.6, 1.4]}}}, "in_rev-vdW-DF2": {"apart": {"Ti(CH3CH(CH3)O)3(NH)*": "Ti to 1 N and 4 Ti; O to 1 Ti (×3); N to 1 Ti", "Ti(CH3CH(CH3)O)3N*": "Ti to 1 N and 4 Ti; O to 1 Ti (×3); N to 1 Ti", "H*": "H to 1 Ti"}, "along_the_path": {"before": {"eV_against_the_top_on_the_structures_mesh": -1.43, "parting_N35–H36_Å": 1.02, "bonded": "Ti to 1 N and 4 Ti; O to 1 Ti (×3); N to 1 Ti"}, "top": {"eV_against_the_top_on_the_structures_mesh": 0.0, "parting_N35–H36_Å": 1.42, "bonded": "Ti to 1 N and 4 Ti; O to 1 Ti (×3); N to 1 Ti; H to 1 N and 1 Ti"}, "after": {"eV_against_the_top_on_the_structures_mesh": -0.3, "parting_N35–H36_Å": 2.11, "bonded": "Ti to 1 N and 4 Ti; O to 1 Ti (×3); N to 1 Ti; H to 1 N"}}, "at_the_top": {"bonds_to_the_slab_Å": {"Ti1–N(s)": [1.92], "Ti1–Ti(s)": [2.82, 2.91, 2.96, 3.02], "O12–Ti(s)": [2.07], "O23–Ti(s)": [2.1], "O34–Ti(s)": [2.02], "N35–Ti(s)": [1.9], "H36–N(s)": [1.29], "H36–Ti(s)": [1.98]}, "own_bonds_Å": {"C2–C6": 1.53, "C6–C8": 1.53, "Ti1–O12": 2.03, "C6–O12": 1.42, "C13–C17": 1.52, "C17–C19": 1.52, "Ti1–O23": 2.03, "C17–O23": 1.43, "C24–C28": 1.53, "C28–C30": 1.53, "Ti1–O34": 2.14, "C28–O34": 1.42, "Ti1–N35": 1.85}, "bader_charge_e": -1.0, "bader_charges_e": {"Ti1": 1.93, "C2": 0.02, "C6": 0.54, "C8": -0.0, "O12": -1.16, "C13": 0.0, "C17": 0.53, "C19": 0.02, "O23": -1.17, "C24": 0.01, "C28": 0.56, "C30": 0.02, "O34": -1.18, "N35": -1.29}, "work_function_eV": {"clean": 3.18, "with_it": 3.02}, "d_band_centre_of_the_bonded_atoms_when_clean_eV": 0.79, "largest_move_of_a_slab_atom_Å": 0.32, "wavenumbers_cm-1": "1451i 44 45 54 62 63 84 88 101 102 148 162 164 185 193 202 219 228 234 235 245 260 272 281 291 309 330 357 373 388 400 406 431 489 505 509 512 513 580 670 816 819 823 886 888 893 896 907 909 938 942 952 1005 1094 1096 1101 1110 1112 1115 1143 1144 1147 1285 1293 1298 1300 1302 1317 1326 1330 1332 1338 1344 1351 1414 1417 1422 1429 1433 1434 1437 1438 1439 1442 1456 1459 1465 2787 2797 2815 2889 2916 2921 2922 2931 2932 2976 2988 2989 2991 2998 3000 3002 3003 3011 3018 3020 3023", "structure_Å": "Ti1 0.00 0.00 1.92; C2 2.77 3.03 3.28; H3 2.82 3.81 4.05; H4 3.40 2.18 3.60; H5 3.18 3.45 2.35; C6 1.33 2.57 3.07; H7 0.71 3.44 2.75; C8 0.74 2.01 4.36; H9 -0.31 1.72 4.21; H10 0.77 2.76 5.17; H11 1.32 1.13 4.69; O12 1.28 1.57 2.05; C13 -2.02 -1.27 4.22; H14 -2.78 -1.61 4.94; H15 -1.05 -1.28 4.73; H16 -2.26 -0.25 3.90; C17 -1.97 -2.21 3.01; H18 -2.96 -2.16 2.50; C19 -1.70 -3.65 3.42; H20 -2.50 -4.03 4.07; H21 -0.74 -3.71 3.97; H22 -1.64 -4.30 2.54; O23 -0.97 -1.77 2.09; C24 2.38 -3.34 3.01; H25 3.13 -3.65 2.26; H26 2.65 -3.82 3.96; H27 1.38 -3.69 2.70; C28 2.37 -1.81 3.15; H29 1.75 -1.57 4.04; C30 3.78 -1.26 3.39; H31 4.44 -1.55 2.57; H32 3.75 -0.16 3.45; H33 4.20 -1.65 4.33; O34 1.78 -1.18 2.03; N35 -1.44 1.16 1.91; H36 -0.94 2.26 1.16; Ti(s) -1.02 -2.01 0.01; Ti(s) 1.30 1.74 -0.01; Ti(s) 1.98 -1.27 0.03; Ti(s) -1.94 0.92 0.10; N(s) 0.08 -0.12 0.01; N(s) -0.65 2.85 0.06"}}, "notes": ["Whatever has over nine atoms other than H is in a wider cell than the rest. Each energy is taken against its own cell's clean slab."], "run_times": ["a search for a fragment's poses with the learned potential PET-MAD (156 atoms): 1,812 s on 16 vCPUs (Intel Xeon).", "a search for a step's saddles with the learned potential PET-MAD (156 atoms): 1,532 s on 16 vCPUs (AMD EPYC).", "rev-vdW-DF2 search for a saddle and its ends in our DFT code, with the learned potential PET-MAD choosing the steps (156 atoms): 1,163 s on 16 vCPUs (AMD EPYC).", "rev-vdW-DF2 relaxation of a slab in our DFT code (120 atoms): 53 s on 16 vCPUs (AMD EPYC).", "rev-vdW-DF2 single point on a slab in our DFT code, with a search for lower electronic states, 3 runs (120 to 156 atoms): 85 to 1,126 s each on 16 vCPUs (AMD EPYC, Intel Xeon).", "r²SCAN+rVV10 single point on a slab in our DFT code, with a search for lower electronic states, 2 runs (120 to 156 atoms): 186 to 297 s each on 16 vCPUs (AMD EPYC, Intel Xeon).", "optB88-vdW single point on a slab in our DFT code, with a search for lower electronic states, 2 runs (120 to 156 atoms): 63 to 65 s each on 16 vCPUs (AMD EPYC, Intel Xeon).", "RPBE single point on a slab in our DFT code, with a search for lower electronic states, 2 runs (120 to 156 atoms): 45 to 73 s each on 16 vCPUs (Intel Xeon).", "searches for saddles and their ends with a learned potential, and not DFT (156 atoms): 24 s on one shared H100.", "rev-vdW-DF2 force constants of an adsorbate by finite differences in our DFT code, 6 runs (156 atoms): 734 to 2,972 s each on 16 vCPUs (AMD EPYC, Intel Xeon)."]}